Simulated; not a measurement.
{"formula": "Y2Ir3Si5", "space_group": "Ibam", "property": "surface energy and work function", "of": {"face": "(1 1 0)", "terminations": ["Si, with 2 Ir at 0.37 Å beneath it as cut", "Y, with 2 Si at 0.65 Å beneath it as cut"]}, "method": {"name": "r²SCAN on a slab", "program": "dft", "known_error": "In our r²SCAN tests, work functions were 0.2 eV too low on average and up to 0.7 (37 faces of 16 crystals), and five elements' mean surface energies within 21% of measurement; compounds' are untested."}, "notes": ["The surface stress is rough: in our test on one face of a metal, it went from 0.8 to 1.9 N/m with the mesh and the thickness.", "The cut breaks 18.2 Y–Si (2.94 to 3.25 Å), 13.6 Y–Ir (3.05 to 3.40 Å), 11.4 Ir–Si (2.33 to 2.59 Å) and 4.5 Si–Si (2.53 Å) bonds per nm², for the two new faces together.", "The slab's two sides differ, so its energy and stress are their means, and any pair of numbers is in the order of the terminations.", "The slab is bare and stoichiometric. A learned potential (PET-OMat) chose its cut and starting positions, from which r²SCAN relaxed it, with its middle held. A reconstruction may have been missed, and no other thickness was tried.", "The values leave out spin–orbit coupling."], "structure": {"cell": {"a": 9.944, "b": 11.412, "c": 5.817}, "sites": [["Y", "8j", 0.2293, 0.3694, 0], ["Ir", "4a", 0, 0, 0.25], ["Ir", "8j", 0.1146, 0.6394, 0], ["Si", "4b", 0.5, 0, 0.25], ["Si", "8g", 0, 0.2268, 0.25], ["Si", "8j", 0.1547, 0.106, 0]], "relaxed_in": "r²SCAN", "starting_structure": "a calculated one from the Materials Project", "slab": {"atoms": 40, "thickness_A": 15.0, "surface_cell": {"a": 5.82, "b": 8.11, "gamma": 69.0}}}, "values": {"mean_surface_energy_J_per_m2": 1.85, "work_function_eV": [4.82, 3.72], "mean_tensile_surface_stress_averaged_over_directions_N_per_m": 1.4, "outer_atoms_move_out_from_slab_middle_A": [{"Si": 0.02}, {"Y": -0.2}]}, "ground_state": {"method": "r²SCAN", "program": "dft", "energy_above_hull_meV_per_atom": 0, "magnetic_order": "none"}, "notes_on_the_results": {"notes": ["Another cut of this face gives 1.89 J/m², as the mean of its two sides."]}, "run_times": {"this_property": ["The learned potential PET-OMat, first guess at the structure, which DFT may not use (20 atoms): 7 s on 4 vCPUs (AMD EPYC).", "The learned potential PET-OMat, screening and relaxations of candidate slabs, 4 runs: from 13 s (at most 112 atoms) to 4.4 min (at most 112 atoms, 12 faces) on 16 vCPUs (AMD EPYC), summing to 9.1 min.", "r²SCAN relaxation in a fixed cell, 4 runs (cell with vacuum): from 40 s (40 atoms, 28 k-points, 5 steps) to 4.6 min (120 atoms, 12 k-points, 8 steps) on 16 vCPUs (AMD EPYC), summing to 9.9 min.", "r²SCAN single point, 8 runs: from 31 s (20 atoms, 720 k-points) to 2.8 min (80 atoms, 40 k-points, cell with vacuum) on 16 vCPUs (AMD EPYC), summing to 13 min.", "Together these used 8.6 vCPU-hours.", "These runs were for 4 cuts of its faces together."]}}